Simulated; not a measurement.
{"formula": "LaFeCoAs2", "space_group": "I-4m2", "property": "magnetocrystalline anisotropy and orbital moments", "method": {"name": "r²SCAN with spin–orbit coupling, in the projected form, by second variation, summed by tetrahedra", "program": "dft", "known_error": "On 20 ferromagnetic metals in our tests, given their measured structures and orders, it had the measured easy direction for 16 and the anisotropy constant within a factor of two for 10, but another order can reverse its sign. r²SCAN has no unique form for spins that can tilt. On 60 random magnets with small cells, in the DFT code but with smearing, older PAW data and coarser k-meshes, the spin–orbit part in its multicollinear form, which we trust less, differed from the projected form's by a median of 21%, and had the other sign for 6. In the projected form, second variation came within 10% of self-consistent runs for 56 of the 58 of those that had both."}, "notes": ["The anisotropy is for 0 K, and includes the dipolar energy. We haven't tested the orbital moments against measurements.", "The remaining notes are on the crystal's structure and ground state.", "r²SCAN puts the magnetic metals Cr, Fe and Co too low in energy beside many of their compounds, so one that has been made can seem unstable, most of all where that element is among its competing phases.", "r²SCAN can give a metal moments that are too large, or that the real one lacks, and can choose the wrong order."], "values": {"anisotropy_constant_MJ_per_m3": 1.33, "anisotropy_energy_meV_per_magnetic_atom": 0.38, "easy_axis": "[1 −1 0]", "hard_axis": "[110]", "direction_is_clear_of_the_k_point_error": true, "orbital_moments_μB": {"spins along [1 −1 0]": {"Fe": 0.089, "Co": 0.101}, "spins along c": {"Fe": 0.064, "Co": 0.081}}}, "structure": {"cell": {"a": 3.971, "c": 11.608}, "sites": [["La", "2a", 0, 0, 0], ["Fe", "2c", 0, 0.5, 0.25], ["Co", "2d", 0, 0.5, 0.75], ["As", "4e", 0, 0, 0.3609]], "relaxed_in": "r²SCAN", "starting_structure": "a calculated one from the Alexandria database"}, "ground_state": {"method": "r²SCAN", "program": "dft", "energy_above_hull_meV_per_atom": 170, "magnetic_order": "antiferromagnetic"}, "notes_on_the_results": {"notes": ["In the calculated order, spins are opposed in half of the Co–Fe pairs at 2.81 Å and in all of the Co–Co pairs at 3.97 Å. The real crystal's pattern can be another.", "Spin–orbit coupling is added to the collinear state by second variation. In r²SCAN the spin moments within atomic spheres are Fe ±2.46, Co ±1.45 μB. The magnetic atoms are taken to be those of Fe and Co.", "The easiest direction is [1 −1 0]. Spins along c cost 0.379 meV per magnetic atom more, and along [110], the hardest, 0.497. The barrier between the first two is K = 1.33 MJ/m³, to within about 0.02 from the k-points and how they are summed. The order has less symmetry than the crystal, and this is for the domain whose spins are reversed by the shortest step along [1 −1 1] and kept by that along [111].", "In meV per magnetic atom, the energy along c less that along [1 −1 0] is made of +0.353 from spin–orbit coupling in second variation with smearing, +0.010 from removing the smearing and +0.016 from the dipolar fields between the atoms (without a sample's shape). Half the change in each element's spin–orbit energy is La +0.048, Fe +0.160, Co +0.097, As +0.037. That splits what two elements cause together equally between them, and would add up to the first part if second order were exact.", "Orbital moments are means over a site's atoms, projected on orthogonalised (Löwdin) atomic orbitals, in second variation, and positive where parallel to the atom's spin.", "The dipolar part is summed over the spin density of the run without spin–orbit coupling. It leaves out each atom's field on itself, taking an atom to be all the points that lie nearest to it. With touching spheres as the atoms, it would be +0.015 meV per magnetic atom, in place of +0.016.", "In its projected form, r²SCAN sees the spin density only along the direction that is being tested, so a tilt of the spins away from that direction has no exchange field.", "The finest k-mesh has 2,048 points. The directions' energies are summed on it by tetrahedra, which have no smearing but converge more slowly with the k-mesh. The density, the spin and orbital moments and the elements' shares have a Gaussian smearing of 0.1 eV. The PAW data and the cutoff, of 561 eV, are the defaults of the DFT code."]}, "run_times": {"this_property": ["r²SCAN single point (10 atoms, 256 k-points, spin-polarised): 37 s on 4 vCPUs (Intel Xeon).", "NumPy and SciPy, dipolar sum over the spin density: 3 s on 4 vCPUs (Intel Xeon).", "r²SCAN single point with force-theorem magnetic anisotropy, continued from the converged state, 2 runs (10 atoms, 256 k-points, spin-polarised): 3.1 min and 11 min (2,048-point k-mesh for the non-self-consistent bands) on 4 vCPUs (Intel Xeon).", "Together these used 58 vCPU-minutes."]}}